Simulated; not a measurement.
{"conductor": "Mo (bcc)", "grain_boundary": "asymmetric 48.9° boundary (1 -4 0)/(-10 -2 7) (Σ51)", "guest": "C", "series": ["One C atom in each repeat of the asymmetric 48.9° boundary (1 -4 0)/(-10 -2 7) (Σ51) of Mo (bcc)"], "method_of_the_energies": "Plane-wave PAW DFT in our DFT code, at 0 K, without vibrations or spin–orbit coupling. The periodic cell has 257 atoms, and two boundaries about 17 Å apart, which an inversion makes alike. r²SCAN relaxed its atoms (to 0.015 eV/Å, on a coarser mesh, and without the program's test for saddles) and its third vector. The energies are single points on a mesh of 16 k-points in the whole zone, in a single layer along the normal, with a Gaussian smearing of 0.15 eV extrapolated to none, and with the search for lower electronic states on. Those in PBEsol and RPBE are on r²SCAN's structures, scaled evenly to each method's own bulk volume. The plane waves fade out smoothly around 540 eV in r²SCAN, 510 eV in PBEsol and 510 eV in RPBE. The segregation energy is the cost of moving the guest to the boundary from the perfect crystal, so a negative one favours the boundary. In the perfect crystal the guest has the lowest of 2 forms that r²SCAN relaxed, in holes that a learned potential proposed or in an atom's place. That cell is fixed, and has 144 sites and 64 k-points. Any of the host's atoms that are gained or lost count at the bulk's energy. The clean boundary has the same cutoffs and k-points.", "method_of_the_resistance": "Landauer transmission at zero bias between two semi-infinite perfect crystals, from plane-wave PAW DFT in our DFT code, in r²SCAN, PBEsol and LAK (the meta-GGA of Lebeda, Aschebrock and Kümmel), all on one structure. The junction's potential comes from a slab of 364 atoms, with about 15 Å or more of each crystal, k-points that span 38 Å or more, a Gaussian smearing of 0.1 eV and no search for lower electronic states. Each crystal's potential comes from a bulk run of its own. The plane waves fade out smoothly around 540 eV in r²SCAN, 510 eV in PBEsol and 570 eV in LAK. The conductance per area, G, is averaged over the electrons' energies at 300 K, with the atoms at rest, and is summed over 42 inequivalent k-points in r²SCAN, on a fixed mesh of 10×8. With G₁ and G₂ the perfect crystals' ballistic conductances, the specific resistance is 1/G − (1/G₁ + 1/G₂)/2, a formula that takes the arriving electrons' directions to be randomised. 1 fΩ m² is 10⁻¹⁵ Ω m². The junction is one boundary of the periodic cell, cut midway to the next on each side, and not relaxed again. The program's second, refined self-consistent run was left out.", "structure_found_by": "The clean boundary is the lowest that r²SCAN relaxed after a search on learned potentials. The learned potential PET-MAD relaxed one C atom in each of 209 of the boundary's holes, which gave 123 unlike sites that lie within 4 Å of its plane and beside a disturbed atom. This series takes that potential's three lowest, and others spread evenly over its ranks. This one was number 117 from the lowest, and r²SCAN relaxed it, with no annealing. The guests repeat with the cell.", "tests": "For three lone O and C atoms at such boundaries in Ru and Cu, finer meshes at the boundary changed the segregation energy by at most 0.025 eV (2.5%). A finer sum over k-points, with 15 Å of each crystal in place of 11, changed the added resistance by at most 3% of itself. Thicker grains weren't tested with a guest. Without one, grains about 1.7 times as thick changed the resistance by 7% in MoSi2, by 4% in Cu and by under 2% in seven other conductors. On 15 ordered grain boundaries in 11 conductors, 25 Å of each crystal in the slab changed the resistance by at most 0.5%. As a second code, SIESTA with TBtrans repeated 21 of our smaller general boundaries and faults in PBEsol, on the same structures and by the same formula. Of those, 9 had guests, and all were drawn at random. Our DFT code's whole resistance differed from SIESTA's by a median 0.9%, and by at most 19%.", "lab_check": "We found no usable measurement of what a known amount of an impurity adds to a boundary's resistance. On elemental metals' clean boundaries this method missed its lab check, as in earlier studies, since real polycrystals resisted up to several times as much. These energies haven't been compared with measurements.", "geometry": {"chosen": "At random, from the boundaries with unlike planes on the two sides that fit a small periodic cell, are turned by over 15° and lie over 10° from a symmetric one, leaving out those near Σ3 to Σ11. It stands for a general boundary, but isn't a draw from a real film's.", "lower grain": {"plane": "(1 -4 0)", "along_x": "[0 0 -1]"}, "upper grain": {"plane": "(-10 -2 7)", "along_x": "[-1 -2 -2]"}, "disorientation_deg": 48.9, "that_smallest_equivalent_rotation's_axis_from_the_boundary's_normal_deg": 46, "sigma": 51, "largest_strain_of_either_grain_in_the_plane_percent": 0.0, "r²SCAN_lattice_constants_A": [3.151, 3.151, 3.151]}, "guests_per_nm2": 0.81, "segregation_energy_eV": {"r²SCAN": -0.07, "PBEsol": -0.08, "RPBE": -0.07}, "resistance": {"r²SCAN": {"specific_resistance_fOhm_m2": 1.05, "conductance_per_fOhm_m2": 0.5327, "perfect_crystal's_ballistic_conductance_per_fOhm_m2": {"lower grain": 1.24, "upper grain": 1.18}, "percent_of_channels_reflected": {"lower grain": 57.2, "upper grain": 55.0}, "percent_that_must_reflect_for_want_of_a_channel_at_the_same_wavevector_of_this_cell": {"lower grain": 9.0, "upper grain": 4.0}, "change_in_the_resistance_on_every_other_k_point_percent": 0.6}, "PBEsol": {"specific_resistance_fOhm_m2": 1.01, "conductance_per_fOhm_m2": 0.5536, "perfect_crystal's_ballistic_conductance_per_fOhm_m2": {"lower grain": 1.28, "upper grain": 1.22}, "percent_of_channels_reflected": {"lower grain": 56.9, "upper grain": 54.7}, "percent_that_must_reflect_for_want_of_a_channel_at_the_same_wavevector_of_this_cell": {"lower grain": 9.0, "upper grain": 4.0}, "change_in_the_resistance_on_every_other_k_point_percent": 1.2}, "LAK": {"specific_resistance_fOhm_m2": 1.11, "conductance_per_fOhm_m2": 0.5088, "perfect_crystal's_ballistic_conductance_per_fOhm_m2": {"lower grain": 1.2, "upper grain": 1.14}, "percent_of_channels_reflected": {"lower grain": 57.4, "upper grain": 55.4}, "percent_that_must_reflect_for_want_of_a_channel_at_the_same_wavevector_of_this_cell": {"lower grain": 9.0, "upper grain": 4.0}, "change_in_the_resistance_on_every_other_k_point_percent": 0.7}}, "its_range_across_methods_as_percent_of_their_mean": 9.5, "resistivity_that_one_such_boundary_across_a_line_every_10_nm_would_add_uOhm_cm": {"r²SCAN": 10.5, "PBEsol": 10.1, "LAK": 11.1}, "the_clean_boundary": {"r²SCAN_energy_J_m2": 2.24, "specific_resistance_fOhm_m2": {"r²SCAN": 1.02, "PBEsol": 0.982, "LAK": 1.07}}, "added_resistance": {"fOhm_m2": {"r²SCAN": 0.034, "PBEsol": 0.026, "LAK": 0.043}, "as_percent_of_the_clean": {"r²SCAN": 3.3, "PBEsol": 2.7, "LAK": 4.0}, "agreement": "Every method has the resistance rise.", "fOhm_m2_on_every_other_k_point": {"r²SCAN": 0.034, "PBEsol": 0.026, "LAK": 0.044}}, "the_boundary": {"about": "In r²SCAN, against the perfect crystal with as many atoms. An atom is disturbed if its dozen or so nearest neighbours lie, as a root mean square, over 0.27 Å from their places on either side. Those counts, the distances and the holes are of the host's atoms alone. A guest's neighbours reach to 1.25 times its shortest bond to another element, allowing for the atoms' sizes.", "guests": [{"height_over_the_boundary's_plane_A": -2.3, "neighbours_A": [["Mo", 1.93], ["Mo", 1.97], ["Mo", 2.12], ["Mo", 2.18], ["Mo", 2.18], ["Mo", 2.2]], "Voronoi_volume_A3": 9.2, "Bader_charge_e": -1.54}], "the_guest_in_the_bulk": {"sort": "an added atom", "neighbours_A": [["Mo", 1.95], ["Mo", 1.95], ["Mo", 2.18], ["Mo", 2.18], ["Mo", 2.18], ["Mo", 2.18]], "Voronoi_volume_A3": 9.2, "Bader_charge_e": -1.56}, "farthest_that_a_host_atom_moved_A": 0.41, "with_the_guests": {"repeat's_area_A2": 122.8, "excess_volume_A3_per_A2": 0.3, "disturbed_atoms_per_nm2": 35.0, "thickness_of_their_layer_A": 6.3, "change_in_pairs_within_3.8_A_per_nm2": {"Mo–Mo": -10.6}, "shortest_distances_A": {"Mo–Mo": {"here": 2.43, "in_the_bulk": 2.73}}, "roomiest_hole's_distance_to_its_atoms_A": {"here": 2.2, "in_the_bulk": 1.76}}, "clean": {"repeat's_area_A2": 122.8, "excess_volume_A3_per_A2": 0.25, "disturbed_atoms_per_nm2": 34.2, "thickness_of_their_layer_A": 6.2, "change_in_pairs_within_3.8_A_per_nm2": {"Mo–Mo": -9.0}, "shortest_distances_A": {"Mo–Mo": {"here": 2.43, "in_the_bulk": 2.73}}, "roomiest_hole's_distance_to_its_atoms_A": {"here": 2.2, "in_the_bulk": 1.76}}}, "structure": {"repeat_in_the_plane_A": [[9.4523, 0.0, 0.0], [0.0, 12.991, 0.0]], "lower_crystal": {"fills_the_heights_below_A": 0.0, "vectors_A": [[-3.1508, 0.0, 0.0], [0.0, -12.991, 0.0], [1.5754, -4.9671, 0.3821]], "atoms_A": [["Mo", 5.514, 8.979, -0.191]]}, "atoms_between_A": [["Mo", 3.942, 4.015, 0.183], ["Mo", 0.79, 4.012, 0.187], ["Mo", 7.086, 4.013, 0.197], ["Mo", 2.365, 12.032, 0.571], ["Mo", 8.661, 12.035, 0.575], ["Mo", 5.512, 12.035, 0.582], ["Mo", 0.789, 7.072, 0.944], ["Mo", 3.943, 7.07, 0.95], ["Mo", 7.089, 7.062, 0.977], ["Mo", 2.364, 2.106, 1.317], ["Mo", 8.661, 2.1, 1.333], ["Mo", 5.514, 2.101, 1.364], ["Mo", 3.934, 10.126, 1.707], ["Mo", 0.784, 10.125, 1.711], ["Mo", 7.077, 10.118, 1.739], ["Mo", 2.371, 5.173, 2.067], ["Mo", 8.667, 5.163, 2.105], ["Mo", 5.522, 5.155, 2.133], ["Mo", 0.776, 0.175, 2.468], ["Mo", 3.934, 0.182, 2.481], ["Mo", 7.081, 0.185, 2.488], ["Mo", 8.662, 8.217, 2.866], ["Mo", 2.368, 8.223, 2.87], ["Mo", 5.518, 8.212, 2.898], ["Mo", 3.935, 3.257, 3.226], ["Mo", 0.783, 3.254, 3.235], ["Mo", 7.111, 3.253, 3.264], ["Mo", 8.649, 11.273, 3.618], ["Mo", 2.353, 11.272, 3.64], ["Mo", 5.501, 11.287, 3.656], ["Mo", 0.786, 6.337, 3.975], ["Mo", 3.959, 6.315, 4.017], ["Mo", 7.091, 6.309, 4.066], ["Mo", 2.305, 1.304, 4.317], ["Mo", 8.694, 1.293, 4.355], ["Mo", 5.524, 1.348, 4.437], ["Mo", 0.785, 9.385, 4.728], ["Mo", 3.928, 9.382, 4.759], ["Mo", 7.059, 9.36, 4.788], ["Mo", 2.353, 4.465, 5.036], ["Mo", 8.692, 4.464, 5.146], ["Mo", 5.542, 4.376, 5.232], ["Mo", 3.915, 12.415, 5.559], ["Mo", 7.074, 12.443, 5.572], ["Mo", 0.768, 12.425, 5.575], ["Mo", 2.411, 7.471, 5.895], ["Mo", 8.648, 7.48, 5.921], ["Mo", 5.561, 7.399, 6.005], ["Mo", 3.599, 2.459, 6.16], ["C", 5.56, 2.464, 6.312], ["Mo", 7.489, 2.451, 6.323], ["Mo", 0.685, 2.498, 6.377], ["Mo", 8.588, 10.519, 6.565], ["Mo", 5.375, 10.495, 6.699], ["Mo", 2.312, 10.626, 6.774], ["Mo", 0.832, 5.664, 6.956], ["Mo", 3.974, 5.617, 7.121], ["Mo", 7.197, 5.513, 7.312], ["Mo", 2.463, 0.585, 7.45], ["Mo", 5.476, 0.652, 7.513], ["Mo", 0.873, 8.626, 7.627], ["Mo", 8.759, 0.377, 7.732], ["Mo", 3.934, 8.572, 7.746], ["Mo", 7.03, 8.62, 7.891], ["Mo", 2.366, 3.696, 7.908], ["Mo", 5.423, 3.585, 8.104], ["Mo", 6.76, 11.562, 8.453], ["Mo", 7.919, 2.748, 8.812], ["Mo", 8.907, 7.158, 9.009], ["Mo", 9.061, 10.431, 9.117], ["Mo", 0.287, 4.684, 9.292], ["Mo", 0.989, 2.04, 9.409], ["Mo", 1.539, 12.369, 9.463], ["Mo", 2.596, 7.029, 9.477], ["Mo", 2.198, 9.792, 9.644], ["Mo", 4.187, 12.136, 9.746], ["Mo", 3.721, 1.751, 9.762], ["Mo", 5.338, 6.762, 9.955], ["Mo", 4.875, 9.444, 10.011], ["Mo", 3.281, 4.502, 10.012], ["Mo", 6.333, 1.314, 10.395], ["Mo", 5.869, 4.067, 10.557], ["Mo", 7.416, 9.027, 10.767], ["Mo", 6.932, 11.699, 10.88], ["Mo", 7.811, 6.231, 11.026], ["Mo", 8.938, 0.921, 11.192], ["Mo", 8.423, 3.593, 11.207], ["Mo", 0.558, 8.567, 11.401], ["Mo", 0.097, 11.294, 11.45], ["Mo", 1.069, 5.948, 11.562], ["Mo", 1.63, 3.241, 11.748], ["Mo", 2.186, 0.583, 11.812], ["Mo", 2.73, 10.901, 11.933], ["Mo", 3.231, 8.202, 11.993], ["Mo", 3.73, 5.612, 12.205], ["Mo", 4.266, 2.84, 12.338], ["Mo", 4.768, 0.22, 12.377], ["Mo", 5.289, 10.514, 12.542], ["Mo", 5.805, 7.858, 12.63], ["Mo", 6.328, 5.179, 12.886], ["Mo", 6.86, 2.46, 13.002], ["Mo", 7.393, 12.827, 13.138], ["Mo", 7.936, 10.1, 13.256], ["Mo", 8.445, 7.467, 13.343], ["Mo", 8.98, 4.768, 13.521], ["Mo", 0.065, 2.084, 13.632], ["Mo", 0.59, 12.421, 13.76], ["Mo", 1.125, 9.722, 13.852], ["Mo", 1.619, 7.077, 13.971], ["Mo", 2.155, 4.401, 14.117], ["Mo", 2.684, 1.719, 14.246], ["Mo", 3.212, 12.039, 14.352], ["Mo", 3.726, 9.364, 14.468], ["Mo", 4.243, 6.709, 14.608], ["Mo", 4.769, 4.024, 14.753], ["Mo", 5.291, 1.341, 14.886], ["Mo", 5.82, 11.664, 14.987], ["Mo", 6.339, 8.989, 15.109], ["Mo", 6.875, 6.321, 15.251], ["Mo", 7.402, 3.63, 15.406], ["Mo", 7.933, 0.96, 15.537], ["Mo", 8.457, 11.272, 15.643], ["Mo", 8.985, 8.602, 15.774], ["Mo", 0.054, 5.931, 15.898], ["Mo", 0.579, 3.254, 16.05], ["Mo", 1.111, 0.579, 16.168], ["Mo", 1.628, 10.897, 16.282], ["Mo", 2.153, 8.223, 16.402], ["Mo", 2.676, 5.548, 16.535]], "upper_crystal": {"fills_the_heights_above_A": 16.599, "vectors_A": [[9.4523, 0.0, 0.0], [0.0, 12.991, 0.0], [0.5251, -2.6746, 0.1274]], "atoms_A": [["Mo", 2.676, 5.548, 16.535]]}}, "run_times": ["relaxations of the guest in the boundary's holes, on the learned potential PET-MAD (257 atoms): 922 s on 32 vCPUs (AMD EPYC).", "r²SCAN relaxation of the boundary with its guest, in our DFT code (257 atoms): 21 s on one H200.", "r²SCAN single points of the grains' perfect crystals, in our DFT code, 2 runs (1 atoms): 8 to 14 s each on one H200.", "r²SCAN relaxation of the clean boundary, in our DFT code (255 atoms): 17 s on one H200.", "relaxations of the guest in the perfect crystal's holes, on the learned potential PET-MAD (145 atoms): 44 s on 32 vCPUs (AMD EPYC).", "r²SCAN relaxation of the guest in the perfect crystal, in our DFT code, 2 runs (144 to 145 atoms): 14 to 24 s each on one H200.", "r²SCAN single point of the perfect supercell, in our DFT code, 2 runs (144 atoms): 8 to 79 s each on one H200.", "r²SCAN single point of the guest in the perfect crystal, in our DFT code (145 atoms): 89 s on one H200.", "PBEsol relaxation of the bulk, in our DFT code (1 atoms): 7 s on 16 vCPUs (AMD EPYC).", "PBEsol single point of the guest in the perfect crystal, in our DFT code (145 atoms): 55 s on one H200.", "PBEsol single point of the perfect supercell, in our DFT code (144 atoms): 38 s on one H200.", "RPBE relaxation of the bulk, in our DFT code (1 atoms): 9 s on 16 vCPUs (AMD EPYC).", "RPBE single point of the guest in the perfect crystal, in our DFT code (145 atoms): 60 s on one H100.", "RPBE single point of the perfect supercell, in our DFT code (144 atoms): 38 s on one H200.", "r²SCAN single point of the bicrystal with its guests, in our DFT code (257 atoms): 143 s on one H200.", "PBEsol single point of the bicrystal with its guests, in our DFT code (257 atoms): 82 s on one H200.", "PBEsol single points of the grains' perfect crystals, in our DFT code (1 atoms): 10 s on one H200.", "RPBE single point of the bicrystal with its guests, in our DFT code (257 atoms): 90 s on one H200.", "RPBE single points of the grains' perfect crystals, in our DFT code (1 atoms): 11 s on one H200.", "r²SCAN single point of the bicrystal, in our DFT code (255 atoms): 132 s on one H200.", "PBEsol single point of the bicrystal, in our DFT code (255 atoms): 97 s on one H200.", "RPBE single point of the bicrystal, in our DFT code (255 atoms): 71 s on one H200.", "r²SCAN transmission in our DFT code, 2 runs (363 to 364 atoms): 372 to 380 s each on one H200.", "PBEsol transmission in our DFT code, 2 runs (363 to 364 atoms): 317 to 322 s each on one H200.", "LAK transmission in our DFT code, 2 runs (363 to 364 atoms): 385 to 389 s each on one H200.", "r²SCAN relaxation of the boundary with its guests taken out again, in our DFT code (255 atoms): 21 s on one H200."]}